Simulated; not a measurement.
{"formula": "V4C2PS", "space_group": "P-6m2", "property": "electric field gradients and quadrupole couplings", "method": {"name": "r²SCAN", "program": "dft", "known_error": "In our tests on 74 crystals, none a known magnet or with a U, 83 quadrupole couplings lay typically 10% from the measured ones, but small ones can be far off, and in four salts with nearly degenerate d orbitals Fe's Mössbauer splittings were mostly 1.6 to 3 times too large."}, "notes": ["The gradients are for atoms at rest. Vzz is the tensor's principal value of largest size. A coupling is the size of eQVzz/h, for the isotope's tabulated quadrupole moment Q (Stone, IAEA, INDC(NDS)-0833, 2021). A site's number counts its element's sites in the structure's order."], "caution": "Some of these results are doubtful; see the notes after them.", "structure": {"cell": {"a": 3.092, "c": 10.736}, "sites": [["V", "2g", 0, 0, 0.3449], ["V", "2h", "1/3", "2/3", 0.1525], ["C", "2i", "2/3", "1/3", 0.2507], ["P", "1a", 0, 0, 0], ["S", "1d", "1/3", "2/3", 0.5]], "relaxed_in": "r²SCAN", "starting_structure": "a calculated one from the Open Quantum Materials Database"}, "values": {"sites": {"V1": {"Vzz_1e21_V_per_m2": 2.19, "asymmetry": 0.0, "Vzz_axis": "along c", "isotope": "51V", "quadrupole_coupling_size_MHz": 2.75, "highest_NQR_line_MHz": 0.59}, "V2": {"Vzz_1e21_V_per_m2": 0.67, "asymmetry": 0.0, "Vzz_axis": "along c", "isotope": "51V", "quadrupole_coupling_size_MHz": 0.838, "highest_NQR_line_MHz": 0.18}, "C": {"Vzz_1e21_V_per_m2": 0.47, "asymmetry": 0.0}, "P": {"Vzz_1e21_V_per_m2": -3.24, "asymmetry": 0.0}, "S": {"Vzz_1e21_V_per_m2": 1.97, "asymmetry": 0.0, "isotope": "33S", "quadrupole_coupling_size_MHz": 3.3, "highest_NQR_line_MHz": 1.65}}}, "ground_state": {"method": "r²SCAN", "program": "dft", "energy_above_hull_meV_per_atom": 65, "magnetic_order": "ferromagnetic", "kind_of_order_is_decided_in_this_method": false}, "notes_on_the_results": {"notes": ["The run for the nuclei lost most of the crystal's weak moments, so its values aren't those of the magnetic state.", "By Löwdin's projections, V1's d orbitals hold 3.90 electrons, and dxy + dx²−y² − (dxz + dyz)/2 − dz² is +0.14, with z along the axis of Vzz; V2's d orbitals hold 3.94 electrons, and dxy + dx²−y² − (dxz + dyz)/2 − dz² is +0.05, with z along the axis of Vzz. These counts move charge from anions to cations, so they compare only between sites with like neighbours, and to about 0.03 electron. A positive imbalance makes Vzz more positive, but uneven p orbitals, which aren't counted, often outweigh it.", "At C, P and S, a coarser mesh of k-points may change the gradient by up to a quarter, or by 0.04 × 10²¹ V/m² where it is small.", "The remaining notes are on the crystal's structure and ground state.", "DFT often gives a metal weak moments that the real one lacks, so this one's may not be real."]}, "run_times": {"this_property": ["r²SCAN single point with electric field gradients, 2 runs (8 atoms, spin-polarised): 51 s (2,646 k-points) and 84 s (5,408 k-points) on 16 vCPUs (AMD EPYC).", "r²SCAN single point (8 atoms, 1,280 k-points, spin-polarised): 2.0 min on 4 vCPUs (AMD EPYC).", "Together these used 44 vCPU-minutes."]}}